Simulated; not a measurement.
{"material": "amorphous Al₀.₅Si₀.₅O₁.₅N₀.₁₇ on GaN", "family": "amorphous insulators on GaN and silicon carbide", "design": {"channel": "GaN", "host": "Al", "guest": "Si", "share": 0.5, "nitrogen": 0.1}, "what": "one periodic stack of amorphous Al₀.₅Si₀.₅O₁.₅N₀.₁₇ and GaN(0001), with two interfaces", "formula": "Al24Ga120H18N128O81Si24", "method": "Quenched from the melt with the learned potential PET-MAD, and partly relaxed in r²SCAN with the channel's inner planes held. The barriers use this stack's line-up, HSE06 edges for the channel, and dielectric-dependent PBE0 edges for the vibrating glass. The channel is two mirrored halves, whose backs are capped with hydrogen and face each other across a gap.", "check_against_measurements": {"summary": "Barriers for holes were compared with 18 photoemission values from three groups, mostly of simple oxides on GaN. A change of insulator within one group's values was 0.63 eV off, against 1.03 eV for predicting no change, but among the metal oxides alone it was hardly better than predicting no change. Barriers for electrons failed the same check (1.6 eV off, no better than no change), and oxynitrides, the interface's own dipole and the other properties are unchecked.", "properties": {"barrier for holes": {"bar": "missed, with an error in a change of 0.63 eV, where 0.5 was allowed and predicting no change gives 1.03", "least_change_taken_as_resolved": "0.65 eV"}}, "failed": {"barrier for electrons": "an error in a change of 1.63 eV, against a bar of 0.50 and 1.60 for predicting no change"}}, "known_limit": "Against 12 measured cases on GaN and SiC, ten of this method's conduction edges were within about 0.8 eV, as often high as low. MgO's was about 3 eV too low, and that of an oxide of Al and Ti 1.5 eV too high. So a change in the barrier for electrons between insulators was no better than predicting none.", "caveats": ["By our own rule, a cell is partly crystallised if its cations' strongest Bragg peak is over half a perfect crystal's. Glassy ones have 0.15 to 0.4 of it, and some lie between.", "The hybrid's gaps of these glasses can miss those of real films by about 2 eV either way. Silica's is 9.9 eV against a measured 8.9 (Afanas'ev and Stesmans, 2000), and MgO's barriers on GaN are 2.3 eV for holes and 0.1 for electrons, against a measured 1.2 and 2.8 (Supardan and colleagues, 2019)."], "against_photoemission": "This very pair wasn't compared. In the check's Al₂O₃ on GaN, the insulator's conduction edge over the channel's valence edge is 0.13 eV above the median of 3 series of measurements (whose values span 0.8 eV), and the barrier for holes is within 0.1 eV of the median of 2 series of measurements (whose values span 0.8 eV). In the check's Al₀.₆₄Ti₀.₃₆O₁.₆₈ on GaN, the insulator's conduction edge over the channel's valence edge is 1.55 eV above one group's measured value, and the barrier for holes is 0.66 eV above one group's measured value. In the check's SiO₂ on GaN, the barrier for holes is within 0.1 eV of the median of 2 series of measurements (whose values span 1.2 eV). Nitrogen moves the valence edge, and this design may miss by another amount.", "quench_ps": 13.8, "partly_crystallised": false, "strongest_bragg_peak_of_the_cations": 0.158, "barriers_ev": {"electrons": 3.685, "holes": 0.649}, "r2scan_gap_at_one_k_point_ev": 0.761, "largest_force_left_ev_angstrom": 0.033, "structure_from_learned_potential": {"lattice_angstrom": [[9.567, 5.524, 0.0], [-9.567, 5.524, 0.0], [0.0, 0.0, 47.468]], "sites_fractional": [["Ga", 0.9991, 0.5017, 0.5895], ["Ga", 0.1709, 0.8349, 0.5927], ["Ga", 0.0125, 0.0073, 0.5922], ["Ga", 0.1774, 0.3452, 0.5921], ["Ga", 0.339, 0.6731, 0.5888], ["Ga", 0.3385, 0.1641, 0.5923], ["Ga", 0.5022, 0.5065, 0.5896], ["Ga", 0.6749, 0.8361, 0.5908], ["Ga", 0.5134, 1.0, 0.5913], ["Ga", 0.666, 0.3292, 0.5893], ["Ga", 0.8333, 0.6657, 0.5886], ["Ga", 0.8434, 0.1713, 0.5885], ["N", 0.1664, 0.6685, 0.5781], ["N", 0.342, 0.9999, 0.5784], ["N", 0.1783, 0.177, 0.578], ["N", 0.34, 0.5062, 0.5758], ["N", 0.5096, 0.8375, 0.5764], ["N", 0.501, 0.3353, 0.5792], ["N", 0.6696, 0.6679, 0.5764], ["N", 0.8439, 0.0036, 0.5774], ["N", 0.6736, 0.1693, 0.5766], ["N", 0.8318, 0.4983, 0.5767], ["N", 0.0022, 0.8334, 0.5784], ["N", 0.0072, 0.34, 0.5769], ["Ga", 0.1666, 0.6675, 0.5364], ["Ga", 0.3345, 0.9998, 0.5369], ["Ga", 0.1683, 0.1685, 0.5369], ["Ga", 0.3334, 0.5, 0.5356], ["Ga", 0.5017, 0.8344, 0.5359], ["Ga", 0.499, 0.3332, 0.5365], ["Ga", 0.6666, 0.6671, 0.5356], ["Ga", 0.835, 0.9999, 0.5363], ["Ga", 0.6671, 0.1664, 0.5357], ["Ga", 0.8332, 0.4997, 0.5355], ["Ga", 0.0009, 0.8342, 0.5367], ["Ga", 0.0016, 0.3342, 0.536], ["N", 0.0, 0.5, 0.5229], ["N", 0.1667, 0.8333, 0.5229], ["N", 0.0, 0.0, 0.5229], ["N", 0.1667, 0.3333, 0.5229], ["N", 0.3333, 0.6667, 0.5229], ["N", 0.3333, 0.1667, 0.5229], ["N", 0.5, 0.5, 0.5229], ["N", 0.6667, 0.8333, 0.5229], ["N", 0.5, 0.0, 0.5229], ["N", 0.6667, 0.3333, 0.5229], ["N", 0.8333, 0.6667, 0.5229], ["N", 0.8333, 0.1667, 0.5229], ["Ga", 0.0, 0.5, 0.4817], ["Ga", 0.1667, 0.8333, 0.4817], ["Ga", 0.0, 0.0, 0.4817], ["Ga", 0.1667, 0.3333, 0.4817], ["Ga", 0.3333, 0.6667, 0.4817], ["Ga", 0.3333, 0.1667, 0.4817], ["Ga", 0.5, 0.5, 0.4817], ["Ga", 0.6667, 0.8333, 0.4817], ["Ga", 0.5, 0.0, 0.4817], ["Ga", 0.6667, 0.3333, 0.4817], ["Ga", 0.8333, 0.6667, 0.4817], ["Ga", 0.8333, 0.1667, 0.4817], ["N", 0.1667, 0.6667, 0.4682], ["N", 0.3333, 1.0, 0.4682], ["N", 0.1667, 0.1667, 0.4682], ["N", 0.3333, 0.5, 0.4682], ["N", 0.5, 0.8333, 0.4682], ["N", 0.5, 0.3333, 0.4682], ["N", 0.6667, 0.6667, 0.4682], ["N", 0.8333, 1.0, 0.4682], ["N", 0.6667, 0.1667, 0.4682], ["N", 0.8333, 0.5, 0.4682], ["N", 0.0, 0.8333, 0.4682], ["N", 1.0, 0.3333, 0.4682], ["Ga", 0.1667, 0.6667, 0.4269], ["Ga", 0.3333, 1.0, 0.4269], ["Ga", 0.1667, 0.1667, 0.4269], ["Ga", 0.3333, 0.5, 0.4269], ["Ga", 0.5, 0.8333, 0.4269], ["Ga", 0.5, 0.3333, 0.4269], ["Ga", 0.6667, 0.6667, 0.4269], ["Ga", 0.8333, 1.0, 0.4269], ["Ga", 0.6667, 0.1667, 0.4269], ["Ga", 0.8333, 0.5, 0.4269], ["Ga", 0.0, 0.8333, 0.4269], ["Ga", 1.0, 0.3333, 0.4269], ["N", 0.0, 0.5, 0.4135], ["N", 0.1667, 0.8333, 0.4135], ["N", 0.0, 0.0, 0.4135], ["N", 0.1667, 0.3333, 0.4135], ["N", 0.3333, 0.6667, 0.4135], ["N", 0.3333, 0.1667, 0.4135], ["N", 0.5, 0.5, 0.4135], ["N", 0.6667, 0.8333, 0.4135], ["N", 0.5, 0.0, 0.4135], ["N", 0.6667, 0.3333, 0.4135], ["N", 0.8333, 0.6667, 0.4135], ["N", 0.8333, 0.1667, 0.4135], ["Ga", 0.0, 0.5, 0.3722], ["Ga", 0.1667, 0.8333, 0.3722], ["Ga", 0.0, 0.0, 0.3722], ["Ga", 0.1667, 0.3333, 0.3722], ["Ga", 0.3333, 0.6667, 0.3722], ["Ga", 0.3333, 0.1667, 0.3722], ["Ga", 0.5, 0.5, 0.3722], ["Ga", 0.6667, 0.8333, 0.3722], ["Ga", 0.5, 0.0, 0.3722], ["Ga", 0.6667, 0.3333, 0.3722], ["Ga", 0.8333, 0.6667, 0.3722], ["Ga", 0.8333, 0.1667, 0.3722], ["N", 0.1667, 0.6667, 0.3587], ["N", 0.3333, 1.0, 0.3587], ["N", 0.1667, 0.1667, 0.3587], ["N", 0.3333, 0.5, 0.3587], ["N", 0.5, 0.8333, 0.3587], ["N", 0.5, 0.3333, 0.3587], ["N", 0.6667, 0.6667, 0.3587], ["N", 0.8333, 1.0, 0.3587], ["N", 0.6667, 0.1667, 0.3587], ["N", 0.8333, 0.5, 0.3587], ["N", 0.0, 0.8333, 0.3587], ["N", 1.0, 0.3333, 0.3587], ["H", 0.3333, 1.0, 0.3373], ["H", 0.1667, 0.1667, 0.3373], ["H", 0.3333, 0.5, 0.3373], ["H", 0.5, 0.8333, 0.3373], ["H", 0.6667, 0.6667, 0.3373], ["H", 0.6667, 0.1667, 0.3373], ["H", 0.8333, 0.5, 0.3373], ["H", 0.0, 0.8333, 0.3373], ["H", 1.0, 0.3333, 0.3373], ["Ga", 0.0048, 0.5079, 0.9977], ["Ga", 0.1676, 0.8376, 0.0021], ["Ga", 0.9953, 0.0043, 0.0002], ["Ga", 0.1645, 0.3326, 0.006], ["Ga", 0.336, 0.6668, 0.0038], ["Ga", 0.3327, 0.1784, 0.9982], ["Ga", 0.4981, 0.5, 0.9991], ["Ga", 0.6656, 0.833, 0.0005], ["Ga", 0.4948, 0.0001, 0.9999], ["Ga", 0.6683, 0.3338, 0.9975], ["Ga", 0.8354, 0.6675, 0.9973], ["Ga", 0.8249, 0.1629, 0.0001], ["N", 0.1671, 0.6703, 0.0149], ["N", 0.3326, 0.0092, 0.0126], ["N", 0.1635, 0.1662, 0.0146], ["N", 0.3313, 0.4977, 0.0153], ["N", 0.5014, 0.838, 0.0141], ["N", 0.5032, 0.3362, 0.0127], ["N", 0.667, 0.6651, 0.0123], ["N", 0.8295, 0.0015, 0.0151], ["N", 0.6616, 0.1649, 0.0135], ["N", 0.836, 0.5011, 0.012], ["N", 0.9993, 0.8373, 0.0124], ["N", 0.9955, 0.3339, 0.0113], ["Ga", 0.1658, 0.6666, 0.0553], ["Ga", 0.3339, 0.002, 0.0544], ["Ga", 0.1665, 0.1649, 0.0555], ["Ga", 0.3347, 0.5003, 0.0561], ["Ga", 0.5016, 0.8354, 0.0551], ["Ga", 0.501, 0.3336, 0.0538], ["Ga", 0.6672, 0.6662, 0.0539], ["Ga", 0.8328, 0.0002, 0.0552], ["Ga", 0.6657, 0.1667, 0.0544], ["Ga", 0.8333, 0.5001, 0.0535], ["Ga", 0.999, 0.8334, 0.0542], ["Ga", 0.9978, 0.3336, 0.0547], ["N", 0.0, 0.5, 0.0682], ["N", 0.1667, 0.8333, 0.0682], ["N", 0.0, 0.0, 0.0682], ["N", 0.1667, 0.3333, 0.0682], ["N", 0.3333, 0.6667, 0.0682], ["N", 0.3333, 0.1667, 0.0682], ["N", 0.5, 0.5, 0.0682], ["N", 0.6667, 0.8333, 0.0682], ["N", 0.5, 0.0, 0.0682], ["N", 0.6667, 0.3333, 0.0682], ["N", 0.8333, 0.6667, 0.0682], ["N", 0.8333, 0.1667, 0.0682], ["Ga", 0.0, 0.5, 0.1094], ["Ga", 0.1667, 0.8333, 0.1094], ["Ga", 0.0, 0.0, 0.1094], ["Ga", 0.1667, 0.3333, 0.1094], ["Ga", 0.3333, 0.6667, 0.1094], ["Ga", 0.3333, 0.1667, 0.1094], ["Ga", 0.5, 0.5, 0.1094], ["Ga", 0.6667, 0.8333, 0.1094], ["Ga", 0.5, 0.0, 0.1094], ["Ga", 0.6667, 0.3333, 0.1094], ["Ga", 0.8333, 0.6667, 0.1094], ["Ga", 0.8333, 0.1667, 0.1094], ["N", 0.1667, 0.6667, 0.1229], ["N", 0.3333, 1.0, 0.1229], ["N", 0.1667, 0.1667, 0.1229], ["N", 0.3333, 0.5, 0.1229], ["N", 0.5, 0.8333, 0.1229], ["N", 0.5, 0.3333, 0.1229], ["N", 0.6667, 0.6667, 0.1229], ["N", 0.8333, 1.0, 0.1229], ["N", 0.6667, 0.1667, 0.1229], ["N", 0.8333, 0.5, 0.1229], ["N", 0.0, 0.8333, 0.1229], ["N", 1.0, 0.3333, 0.1229], ["Ga", 0.1667, 0.6667, 0.1641], ["Ga", 0.3333, 1.0, 0.1641], ["Ga", 0.1667, 0.1667, 0.1641], ["Ga", 0.3333, 0.5, 0.1641], ["Ga", 0.5, 0.8333, 0.1641], ["Ga", 0.5, 0.3333, 0.1641], ["Ga", 0.6667, 0.6667, 0.1641], ["Ga", 0.8333, 1.0, 0.1641], ["Ga", 0.6667, 0.1667, 0.1641], ["Ga", 0.8333, 0.5, 0.1641], ["Ga", 0.0, 0.8333, 0.1641], ["Ga", 1.0, 0.3333, 0.1641], ["N", 0.0, 0.5, 0.1776], ["N", 0.1667, 0.8333, 0.1776], ["N", 0.0, 0.0, 0.1776], ["N", 0.1667, 0.3333, 0.1776], ["N", 0.3333, 0.6667, 0.1776], ["N", 0.3333, 0.1667, 0.1776], ["N", 0.5, 0.5, 0.1776], ["N", 0.6667, 0.8333, 0.1776], ["N", 0.5, 0.0, 0.1776], ["N", 0.6667, 0.3333, 0.1776], ["N", 0.8333, 0.6667, 0.1776], ["N", 0.8333, 0.1667, 0.1776], ["Ga", 0.0, 0.5, 0.2189], ["Ga", 0.1667, 0.8333, 0.2189], ["Ga", 0.0, 0.0, 0.2189], ["Ga", 0.1667, 0.3333, 0.2189], ["Ga", 0.3333, 0.6667, 0.2189], ["Ga", 0.3333, 0.1667, 0.2189], ["Ga", 0.5, 0.5, 0.2189], ["Ga", 0.6667, 0.8333, 0.2189], ["Ga", 0.5, 0.0, 0.2189], ["Ga", 0.6667, 0.3333, 0.2189], ["Ga", 0.8333, 0.6667, 0.2189], ["Ga", 0.8333, 0.1667, 0.2189], ["N", 0.1667, 0.6667, 0.2323], ["N", 0.3333, 1.0, 0.2323], ["N", 0.1667, 0.1667, 0.2323], ["N", 0.3333, 0.5, 0.2323], ["N", 0.5, 0.8333, 0.2323], ["N", 0.5, 0.3333, 0.2323], ["N", 0.6667, 0.6667, 0.2323], ["N", 0.8333, 1.0, 0.2323], ["N", 0.6667, 0.1667, 0.2323], ["N", 0.8333, 0.5, 0.2323], ["N", 0.0, 0.8333, 0.2323], ["N", 1.0, 0.3333, 0.2323], ["H", 0.3333, 1.0, 0.2538], ["H", 0.1667, 0.1667, 0.2538], ["H", 0.3333, 0.5, 0.2538], ["H", 0.5, 0.8333, 0.2538], ["H", 0.6667, 0.6667, 0.2538], ["H", 0.6667, 0.1667, 0.2538], ["H", 0.8333, 0.5, 0.2538], ["H", 0.0, 0.8333, 0.2538], ["H", 1.0, 0.3333, 0.2538], ["Si", 0.8658, 0.6551, 0.9271], ["Al", 0.331, 0.3481, 0.7925], ["N", 0.0965, 0.781, 0.82], ["O", 0.5013, 0.5516, 0.6299], ["O", 0.583, 0.75, 0.7126], ["O", 0.9051, 0.1002, 0.7686], ["Al", 0.229, 0.9236, 0.8417], ["Si", 0.5632, 0.1053, 0.7164], ["O", 0.2321, 0.0807, 0.8547], ["O", 0.5078, 0.6265, 0.9053], ["O", 0.7704, 0.5066, 0.8325], ["O", 0.9529, 0.512, 0.7998], ["O", 0.089, 0.039, 0.6276], ["O", 0.1869, 0.0112, 0.6767], ["Al", 0.4013, 0.6974, 0.9004], ["O", 0.3451, 0.6743, 0.9659], ["Al", 0.2998, 0.0747, 0.7538], ["Si", 0.2154, 0.6786, 0.9524], ["O", 0.6929, 0.8509, 0.9627], ["O", 0.9712, 0.0403, 0.9638], ["O", 0.6557, 0.6713, 0.8171], ["Al", 0.1547, 0.1895, 0.8511], ["Si", 0.1654, 0.7906, 0.7879], ["O", 0.679, 0.2665, 0.7178], ["O", 0.304, 0.0319, 0.9201], ["O", 0.3593, 0.2693, 0.7615], ["O", 0.6541, 0.8114, 0.7646], ["O", 0.914, 0.8041, 0.9121], ["O", 0.0685, 0.5455, 0.9606], ["O", 0.2237, 0.5604, 0.8947], ["O", 0.9124, 0.2404, 0.7235], ["O", 0.6207, 0.1247, 0.9083], ["O", 0.4018, 0.7485, 0.7399], ["N", 0.1866, 0.4072, 0.6295], ["Al", 0.5079, 0.5433, 0.8391], ["O", 0.07, 0.4384, 0.761], ["Al", 0.0066, 0.3467, 0.6418], ["O", 0.3644, 0.1217, 0.6327], ["O", 0.2675, 0.9536, 0.7806], ["O", 0.813, 0.9629, 0.8147], ["Si", 0.9344, 0.1809, 0.6925], ["O", 0.5291, 0.0807, 0.6822], ["Al", 0.2011, 0.0139, 0.891], ["O", 0.3605, 0.6893, 0.6265], ["Si", 0.8099, 0.0056, 0.8485], ["O", 0.2983, 0.2136, 0.9621], ["O", 0.933, 0.4651, 0.6295], ["Si", 0.194, 0.9994, 0.6435], ["Al", 0.6853, 0.667, 0.7106], ["O", 0.0654, 0.0497, 0.8942], ["O", 0.3996, 0.9601, 0.8384], ["O", 0.0309, 0.5706, 0.8634], ["O", 0.7945, 0.0596, 0.6782], ["N", 0.7062, 0.8378, 0.6299], ["Si", 0.808, 0.1441, 0.7513], ["O", 0.8463, 0.7151, 0.7259], ["O", 0.3572, 0.5576, 0.8361], ["Al", 0.6618, 0.8184, 0.8008], ["Al", 0.0127, 0.4412, 0.7254], ["Al", 0.9718, 0.6015, 0.8309], ["O", 0.1763, 0.2205, 0.811], ["O", 0.8143, 0.8902, 0.8694], ["Al", 0.5257, 0.135, 0.6486], ["O", 0.6801, 0.3086, 0.9604], ["O", 0.9935, 0.3391, 0.9005], ["Si", 0.8976, 0.6439, 0.7493], ["Si", 0.9495, 0.3799, 0.7867], ["O", 0.2103, 0.3277, 0.8744], ["Al", 0.1499, 0.6944, 0.8909], ["Al", 0.4123, 0.3726, 0.7287], ["Si", 0.6654, 0.6779, 0.6426], ["O", 0.8821, 0.6713, 0.9604], ["O", 0.3347, 0.5234, 0.7851], ["Al", 0.7291, 0.4332, 0.7102], ["O", 0.1718, 0.8512, 0.877], ["Si", 0.3358, 0.9314, 0.9382], ["O", 0.1727, 0.8534, 0.631], ["Al", 0.9326, 0.4497, 0.891], ["Si", 0.5582, 0.5126, 0.9027], ["Si", 0.8187, 0.9969, 0.9513], ["Si", 0.181, 0.1098, 0.7023], ["Al", 0.6481, 0.1585, 0.9433], ["O", 0.0503, 0.1357, 0.6946], ["N", 0.6491, 0.0223, 0.7348], ["O", 0.1575, 0.0344, 0.732], ["O", 0.8717, 0.1769, 0.6274], ["Si", 0.9042, 0.9328, 0.8987], ["O", 0.5818, 0.0307, 0.6294], ["O", 0.4455, 0.8015, 0.8713], ["O", 0.9739, 0.6042, 0.9124], ["N", 0.5766, 0.4865, 0.8679], ["Si", 0.7906, 0.4675, 0.6427], ["O", 0.1853, 0.5669, 0.7179], ["Al", 0.7324, 0.0107, 0.6442], ["O", 0.2194, 0.3668, 0.9301], ["O", 0.3665, 0.5752, 0.6744], ["Si", 0.3522, 0.3539, 0.9434], ["O", 0.7744, 0.5764, 0.7726], ["O", 0.2467, 0.6852, 0.789], ["O", 0.6553, 0.317, 0.631], ["O", 0.4954, 0.4207, 0.8103], ["O", 0.9795, 0.2978, 0.8099], ["O", 0.48, 0.0124, 0.958], ["O", 0.0551, 0.728, 0.7612], ["O", 0.7685, 0.5995, 0.6277], ["Si", 0.575, 0.8421, 0.7399], ["O", 0.3558, 0.4935, 0.7329], ["Si", 0.1595, 0.3882, 0.8997], ["Al", 0.6456, 0.1653, 0.8731], ["O", 0.4276, 0.0733, 0.7333], ["Si", 0.5045, 0.9015, 0.8439], ["O", 0.6937, 0.6659, 0.6741], ["N", 0.5027, 0.809, 0.8142], ["O", 0.8232, 0.9918, 0.9175], ["O", 0.5977, 0.479, 0.7187], ["O", 0.806, 0.2708, 0.769], ["O", 0.4442, 0.3614, 0.916], ["Al", 0.3695, 0.6228, 0.709], ["Al", 0.2582, 0.5709, 0.7556], ["Al", 0.6824, 0.537, 0.8032], ["O", 0.9892, 0.3339, 0.6778], ["O", 0.3265, 0.2566, 0.7014], ["O", 0.7076, 0.5539, 0.9174], ["O", 0.4548, 0.4886, 0.9623], ["O", 0.8955, 0.5131, 0.7293], ["O", 0.7795, 0.1213, 0.9603], ["N", 0.2932, 0.7727, 0.921], ["N", 0.6749, 0.0367, 0.8523], ["Al", 0.9762, 0.1419, 0.8044], ["O", 0.2123, 0.83, 0.9631], ["O", 0.7637, 0.3689, 0.879], ["Si", 0.3587, 0.6493, 0.8089], ["Si", 0.3384, 0.5497, 0.6418], ["Si", 0.6599, 0.3995, 0.8577], ["O", 0.9739, 0.1284, 0.8458], ["O", 0.5656, 0.2366, 0.8507], ["O", 0.7889, 0.4725, 0.6754]]}, "structure_after_r2scan": {"lattice_angstrom": [[9.567, 5.524, 0.0], [-9.567, 5.524, 0.0], [0.0, 0.0, 47.468]], "sites_fractional": [["Ga", 0.9973, 0.4992, 0.5902], ["Ga", 0.1692, 0.8328, 0.5928], ["Ga", 0.01, 0.0046, 0.5925], ["Ga", 0.1749, 0.3428, 0.5924], ["Ga", 0.3373, 0.6709, 0.5895], ["Ga", 0.3362, 0.1616, 0.5928], ["Ga", 0.5001, 0.504, 0.59], ["Ga", 0.6728, 0.8333, 0.5913], ["Ga", 0.511, 0.9979, 0.5915], ["Ga", 0.6643, 0.3271, 0.5899], ["Ga", 0.8313, 0.6631, 0.5893], ["Ga", 0.8407, 0.1686, 0.589], ["N", 0.1647, 0.6661, 0.5783], ["N", 0.3404, 0.9983, 0.5784], ["N", 0.1764, 0.1743, 0.5782], ["N", 0.3383, 0.5042, 0.576], ["N", 0.5075, 0.8352, 0.5767], ["N", 0.4993, 0.333, 0.5794], ["N", 0.668, 0.6653, 0.5766], ["N", 0.8418, 0.0013, 0.5775], ["N", 0.6716, 0.1676, 0.5768], ["N", 0.8303, 0.4963, 0.577], ["N", 0.0002, 0.8311, 0.5785], ["N", 0.0047, 0.3376, 0.5771], ["Ga", 0.1663, 0.6671, 0.5367], ["Ga", 0.3344, 0.9997, 0.537], ["Ga", 0.1682, 0.1684, 0.5371], ["Ga", 0.3334, 0.5, 0.5359], ["Ga", 0.5014, 0.8341, 0.5362], ["Ga", 0.4988, 0.3329, 0.5368], ["Ga", 0.6665, 0.6669, 0.5359], ["Ga", 0.8348, 0.9997, 0.5366], ["Ga", 0.667, 0.1663, 0.5359], ["Ga", 0.8331, 0.4995, 0.5358], ["Ga", 0.0003, 0.8337, 0.5369], ["Ga", 0.0013, 0.3341, 0.5362], ["N", 0.0, 0.5, 0.5229], ["N", 0.1667, 0.8333, 0.5229], ["N", 0.0, 0.0, 0.5229], ["N", 0.1667, 0.3333, 0.5229], ["N", 0.3333, 0.6667, 0.5229], ["N", 0.3333, 0.1667, 0.5229], ["N", 0.5, 0.5, 0.5229], ["N", 0.6667, 0.8333, 0.5229], ["N", 0.5, 0.0, 0.5229], ["N", 0.6667, 0.3333, 0.5229], ["N", 0.8333, 0.6667, 0.5229], ["N", 0.8333, 0.1667, 0.5229], ["Ga", 0.0, 0.5, 0.4817], ["Ga", 0.1667, 0.8333, 0.4817], ["Ga", 0.0, 0.0, 0.4817], ["Ga", 0.1667, 0.3333, 0.4817], ["Ga", 0.3333, 0.6667, 0.4817], ["Ga", 0.3333, 0.1667, 0.4817], ["Ga", 0.5, 0.5, 0.4817], ["Ga", 0.6667, 0.8333, 0.4817], ["Ga", 0.5, 0.0, 0.4817], ["Ga", 0.6667, 0.3333, 0.4817], ["Ga", 0.8333, 0.6667, 0.4817], ["Ga", 0.8333, 0.1667, 0.4817], ["N", 0.1667, 0.6667, 0.4682], ["N", 0.3333, 1.0, 0.4682], ["N", 0.1667, 0.1667, 0.4682], ["N", 0.3333, 0.5, 0.4682], ["N", 0.5, 0.8333, 0.4682], ["N", 0.5, 0.3333, 0.4682], ["N", 0.6667, 0.6667, 0.4682], ["N", 0.8333, 1.0, 0.4682], ["N", 0.6667, 0.1667, 0.4682], ["N", 0.8333, 0.5, 0.4682], ["N", 0.0, 0.8333, 0.4682], ["N", 1.0, 0.3333, 0.4682], ["Ga", 0.1667, 0.6667, 0.4269], ["Ga", 0.3333, 1.0, 0.4269], ["Ga", 0.1667, 0.1667, 0.4269], ["Ga", 0.3333, 0.5, 0.4269], ["Ga", 0.5, 0.8333, 0.4269], ["Ga", 0.5, 0.3333, 0.4269], ["Ga", 0.6667, 0.6667, 0.4269], ["Ga", 0.8333, 1.0, 0.4269], ["Ga", 0.6667, 0.1667, 0.4269], ["Ga", 0.8333, 0.5, 0.4269], ["Ga", 0.0, 0.8333, 0.4269], ["Ga", 1.0, 0.3333, 0.4269], ["N", 0.0, 0.5, 0.4135], ["N", 0.1667, 0.8333, 0.4135], ["N", 0.0, 0.0, 0.4135], ["N", 0.1667, 0.3333, 0.4135], ["N", 0.3333, 0.6667, 0.4135], ["N", 0.3333, 0.1667, 0.4135], ["N", 0.5, 0.5, 0.4135], ["N", 0.6667, 0.8333, 0.4135], ["N", 0.5, 0.0, 0.4135], ["N", 0.6667, 0.3333, 0.4135], ["N", 0.8333, 0.6667, 0.4135], ["N", 0.8333, 0.1667, 0.4135], ["Ga", 0.0, 0.5, 0.3722], ["Ga", 0.1667, 0.8333, 0.3722], ["Ga", 0.0, 0.0, 0.3722], ["Ga", 0.1667, 0.3333, 0.3722], ["Ga", 0.3333, 0.6667, 0.3722], ["Ga", 0.3333, 0.1667, 0.3722], ["Ga", 0.5, 0.5, 0.3722], ["Ga", 0.6667, 0.8333, 0.3722], ["Ga", 0.5, 0.0, 0.3722], ["Ga", 0.6667, 0.3333, 0.3722], ["Ga", 0.8333, 0.6667, 0.3722], ["Ga", 0.8333, 0.1667, 0.3722], ["N", 0.1667, 0.6667, 0.3587], ["N", 0.3333, 1.0, 0.3587], ["N", 0.1667, 0.1667, 0.3587], ["N", 0.3333, 0.5, 0.3587], ["N", 0.5, 0.8333, 0.3587], ["N", 0.5, 0.3333, 0.3587], ["N", 0.6667, 0.6667, 0.3587], ["N", 0.8333, 1.0, 0.3587], ["N", 0.6667, 0.1667, 0.3587], ["N", 0.8333, 0.5, 0.3587], ["N", 0.0, 0.8333, 0.3587], ["N", 1.0, 0.3333, 0.3587], ["H", 0.3333, 1.0, 0.3373], ["H", 0.1667, 0.1667, 0.3373], ["H", 0.3333, 0.5, 0.3373], ["H", 0.5, 0.8333, 0.3373], ["H", 0.6667, 0.6667, 0.3373], ["H", 0.6667, 0.1667, 0.3373], ["H", 0.8333, 0.5, 0.3373], ["H", 0.0, 0.8333, 0.3373], ["H", 1.0, 0.3333, 0.3373], ["Ga", 0.0025, 0.5049, 0.9978], ["Ga", 0.1655, 0.8348, 0.0017], ["Ga", 0.9935, 0.0027, 0.9999], ["Ga", 0.1641, 0.3316, 0.005], ["Ga", 0.3337, 0.6648, 0.0038], ["Ga", 0.3298, 0.1738, 0.9983], ["Ga", 0.4938, 0.4956, 0.9988], ["Ga", 0.6634, 0.8301, 0.0008], ["Ga", 0.493, 0.9975, 0.9996], ["Ga", 0.6657, 0.3304, 0.9975], ["Ga", 0.8325, 0.6639, 0.9974], ["Ga", 0.8226, 0.1597, 0.9998], ["N", 0.1648, 0.6682, 0.015], ["N", 0.3308, 0.0057, 0.0126], ["N", 0.1615, 0.1648, 0.0146], ["N", 0.3297, 0.4965, 0.0156], ["N", 0.4993, 0.836, 0.0141], ["N", 0.5006, 0.3328, 0.0127], ["N", 0.6639, 0.6612, 0.0122], ["N", 0.8279, 0.9994, 0.0152], ["N", 0.6599, 0.1618, 0.0136], ["N", 0.8337, 0.498, 0.0121], ["N", 0.9973, 0.835, 0.0122], ["N", 0.994, 0.3311, 0.0113], ["Ga", 0.1656, 0.6665, 0.0552], ["Ga", 0.3337, 0.0016, 0.0542], ["Ga", 0.1662, 0.1651, 0.0553], ["Ga", 0.3342, 0.4999, 0.056], ["Ga", 0.5013, 0.8353, 0.0549], ["Ga", 0.5007, 0.3333, 0.0537], ["Ga", 0.6667, 0.6654, 0.0537], ["Ga", 0.8327, 0.0002, 0.0551], ["Ga", 0.6654, 0.1662, 0.0543], ["Ga", 0.833, 0.4996, 0.0534], ["Ga", 0.9988, 0.8332, 0.0539], ["Ga", 0.9977, 0.3332, 0.0543], ["N", 0.0, 0.5, 0.0682], ["N", 0.1667, 0.8333, 0.0682], ["N", 0.0, 0.0, 0.0682], ["N", 0.1667, 0.3333, 0.0682], ["N", 0.3333, 0.6667, 0.0682], ["N", 0.3333, 0.1667, 0.0682], ["N", 0.5, 0.5, 0.0682], ["N", 0.6667, 0.8333, 0.0682], ["N", 0.5, 0.0, 0.0682], ["N", 0.6667, 0.3333, 0.0682], ["N", 0.8333, 0.6667, 0.0682], ["N", 0.8333, 0.1667, 0.0682], ["Ga", 0.0, 0.5, 0.1094], ["Ga", 0.1667, 0.8333, 0.1094], ["Ga", 0.0, 0.0, 0.1094], ["Ga", 0.1667, 0.3333, 0.1094], ["Ga", 0.3333, 0.6667, 0.1094], ["Ga", 0.3333, 0.1667, 0.1094], ["Ga", 0.5, 0.5, 0.1094], ["Ga", 0.6667, 0.8333, 0.1094], ["Ga", 0.5, 0.0, 0.1094], ["Ga", 0.6667, 0.3333, 0.1094], ["Ga", 0.8333, 0.6667, 0.1094], ["Ga", 0.8333, 0.1667, 0.1094], ["N", 0.1667, 0.6667, 0.1229], ["N", 0.3333, 1.0, 0.1229], ["N", 0.1667, 0.1667, 0.1229], ["N", 0.3333, 0.5, 0.1229], ["N", 0.5, 0.8333, 0.1229], ["N", 0.5, 0.3333, 0.1229], ["N", 0.6667, 0.6667, 0.1229], ["N", 0.8333, 1.0, 0.1229], ["N", 0.6667, 0.1667, 0.1229], ["N", 0.8333, 0.5, 0.1229], ["N", 0.0, 0.8333, 0.1229], ["N", 1.0, 0.3333, 0.1229], ["Ga", 0.1667, 0.6667, 0.1641], ["Ga", 0.3333, 1.0, 0.1641], ["Ga", 0.1667, 0.1667, 0.1641], ["Ga", 0.3333, 0.5, 0.1641], ["Ga", 0.5, 0.8333, 0.1641], ["Ga", 0.5, 0.3333, 0.1641], ["Ga", 0.6667, 0.6667, 0.1641], ["Ga", 0.8333, 1.0, 0.1641], ["Ga", 0.6667, 0.1667, 0.1641], ["Ga", 0.8333, 0.5, 0.1641], ["Ga", 0.0, 0.8333, 0.1641], ["Ga", 1.0, 0.3333, 0.1641], ["N", 0.0, 0.5, 0.1776], ["N", 0.1667, 0.8333, 0.1776], ["N", 0.0, 0.0, 0.1776], ["N", 0.1667, 0.3333, 0.1776], ["N", 0.3333, 0.6667, 0.1776], ["N", 0.3333, 0.1667, 0.1776], ["N", 0.5, 0.5, 0.1776], ["N", 0.6667, 0.8333, 0.1776], ["N", 0.5, 0.0, 0.1776], ["N", 0.6667, 0.3333, 0.1776], ["N", 0.8333, 0.6667, 0.1776], ["N", 0.8333, 0.1667, 0.1776], ["Ga", 0.0, 0.5, 0.2189], ["Ga", 0.1667, 0.8333, 0.2189], ["Ga", 0.0, 0.0, 0.2189], ["Ga", 0.1667, 0.3333, 0.2189], ["Ga", 0.3333, 0.6667, 0.2189], ["Ga", 0.3333, 0.1667, 0.2189], ["Ga", 0.5, 0.5, 0.2189], ["Ga", 0.6667, 0.8333, 0.2189], ["Ga", 0.5, 0.0, 0.2189], ["Ga", 0.6667, 0.3333, 0.2189], ["Ga", 0.8333, 0.6667, 0.2189], ["Ga", 0.8333, 0.1667, 0.2189], ["N", 0.1667, 0.6667, 0.2323], ["N", 0.3333, 1.0, 0.2323], ["N", 0.1667, 0.1667, 0.2323], ["N", 0.3333, 0.5, 0.2323], ["N", 0.5, 0.8333, 0.2323], ["N", 0.5, 0.3333, 0.2323], ["N", 0.6667, 0.6667, 0.2323], ["N", 0.8333, 1.0, 0.2323], ["N", 0.6667, 0.1667, 0.2323], ["N", 0.8333, 0.5, 0.2323], ["N", 0.0, 0.8333, 0.2323], ["N", 1.0, 0.3333, 0.2323], ["H", 0.3333, 1.0, 0.2538], ["H", 0.1667, 0.1667, 0.2538], ["H", 0.3333, 0.5, 0.2538], ["H", 0.5, 0.8333, 0.2538], ["H", 0.6667, 0.6667, 0.2538], ["H", 0.6667, 0.1667, 0.2538], ["H", 0.8333, 0.5, 0.2538], ["H", 0.0, 0.8333, 0.2538], ["H", 1.0, 0.3333, 0.2538], ["Si", 0.851, 0.6384, 0.9273], ["Al", 0.3246, 0.3395, 0.7921], ["N", 0.0875, 0.7696, 0.8205], ["O", 0.4972, 0.5474, 0.6301], ["O", 0.5735, 0.7392, 0.7129], ["O", 0.8962, 0.0871, 0.7684], ["Al", 0.2186, 0.9105, 0.8426], ["Si", 0.556, 0.0949, 0.7166], ["O", 0.2198, 0.0683, 0.8552], ["O", 0.4945, 0.6093, 0.9073], ["O", 0.7613, 0.4967, 0.833], ["O", 0.9436, 0.4979, 0.8007], ["O", 0.0848, 0.0346, 0.6279], ["O", 0.1797, 0.0017, 0.6769], ["Al", 0.3913, 0.6822, 0.9003], ["O", 0.3408, 0.6689, 0.9661], ["Al", 0.2929, 0.0649, 0.7541], ["Si", 0.2114, 0.6719, 0.9521], ["O", 0.6878, 0.845, 0.9632], ["O", 0.9644, 0.0348, 0.9637], ["O", 0.6466, 0.6608, 0.8176], ["Al", 0.1495, 0.1821, 0.8499], ["Si", 0.1568, 0.7804, 0.7884], ["O", 0.6725, 0.256, 0.7175], ["O", 0.2982, 0.0236, 0.92], ["O", 0.3524, 0.2597, 0.7613], ["O", 0.6446, 0.7989, 0.7649], ["O", 0.8908, 0.7845, 0.9123], ["O", 0.0654, 0.5389, 0.9609], ["O", 0.2122, 0.5457, 0.8963], ["O", 0.9058, 0.2308, 0.7238], ["O", 0.6088, 0.1142, 0.9083], ["O", 0.3931, 0.7381, 0.7407], ["N", 0.1819, 0.4024, 0.6299], ["Al", 0.4985, 0.5336, 0.8394], ["O", 0.0616, 0.4275, 0.7615], ["Al", 0.0021, 0.3414, 0.6424], ["O", 0.3604, 0.1172, 0.6331], ["O", 0.2592, 0.9433, 0.7808], ["O", 0.8035, 0.9523, 0.8149], ["Si", 0.928, 0.1729, 0.6929], ["O", 0.5208, 0.0703, 0.6822], ["Al", 0.1909, 0.0037, 0.8914], ["O", 0.3563, 0.6845, 0.6272], ["Si", 0.8028, 0.9963, 0.8486], ["O", 0.2881, 0.1967, 0.9623], ["O", 0.9292, 0.4609, 0.63], ["Si", 0.1894, 0.9941, 0.6438], ["Al", 0.676, 0.6568, 0.7112], ["O", 0.0541, 0.034, 0.8969], ["O", 0.389, 0.945, 0.841], ["O", 0.0221, 0.5593, 0.8639], ["O", 0.7871, 0.0533, 0.6785], ["N", 0.7027, 0.8338, 0.6305], ["Si", 0.7997, 0.1325, 0.7514], ["O", 0.8373, 0.7055, 0.7264], ["O", 0.3471, 0.5474, 0.8365], ["Al", 0.653, 0.8074, 0.8011], ["Al", 0.0041, 0.4315, 0.7262], ["Al", 0.9624, 0.5899, 0.8312], ["O", 0.1698, 0.2117, 0.8105], ["O", 0.8063, 0.8797, 0.8693], ["Al", 0.5206, 0.1289, 0.649], ["O", 0.6729, 0.2997, 0.9608], ["O", 0.9811, 0.3242, 0.9007], ["Si", 0.8885, 0.6335, 0.7498], ["Si", 0.9401, 0.3668, 0.7871], ["O", 0.2005, 0.3142, 0.8747], ["Al", 0.1379, 0.6824, 0.8914], ["Al", 0.4039, 0.3625, 0.7287], ["Si", 0.6604, 0.6736, 0.6432], ["O", 0.874, 0.6598, 0.9606], ["O", 0.3276, 0.5141, 0.7853], ["Al", 0.7211, 0.4229, 0.7107], ["O", 0.1584, 0.8391, 0.878], ["Si", 0.3323, 0.9238, 0.9376], ["O", 0.169, 0.849, 0.631], ["Al", 0.9222, 0.4364, 0.891], ["Si", 0.5454, 0.4964, 0.9032], ["Si", 0.812, 0.9901, 0.951], ["Si", 0.1736, 0.1009, 0.7025], ["Al", 0.6418, 0.1515, 0.943], ["O", 0.0421, 0.1251, 0.6947], ["N", 0.6403, 0.0115, 0.7351], ["O", 0.1507, 0.0263, 0.7322], ["O", 0.8675, 0.1724, 0.6278], ["Si", 0.8918, 0.9187, 0.8989], ["O", 0.5777, 0.0264, 0.6294], ["O", 0.4459, 0.787, 0.8716], ["O", 0.9615, 0.5901, 0.9129], ["N", 0.5669, 0.4757, 0.8684], ["Si", 0.7864, 0.4627, 0.6433], ["O", 0.1763, 0.556, 0.7185], ["Al", 0.7271, 0.0062, 0.6447], ["O", 0.2029, 0.3464, 0.9305], ["O", 0.3608, 0.5682, 0.6748], ["Si", 0.3372, 0.3358, 0.9432], ["O", 0.7651, 0.5646, 0.7729], ["O", 0.2374, 0.6743, 0.7896], ["O", 0.6515, 0.3122, 0.6313], ["O", 0.4864, 0.4103, 0.8107], ["O", 0.9693, 0.2831, 0.8101], ["O", 0.475, 0.0047, 0.9581], ["O", 0.0455, 0.7167, 0.7618], ["O", 0.7656, 0.5954, 0.6282], ["Si", 0.5661, 0.8313, 0.7404], ["O", 0.3483, 0.4833, 0.7331], ["Si", 0.1469, 0.3724, 0.8999], ["Al", 0.6345, 0.154, 0.8729], ["O", 0.4201, 0.0643, 0.7333], ["Si", 0.4983, 0.8899, 0.8445], ["O", 0.6854, 0.6572, 0.6746], ["N", 0.4941, 0.7991, 0.8143], ["O", 0.8118, 0.9806, 0.9175], ["O", 0.5893, 0.4684, 0.7187], ["O", 0.7974, 0.2589, 0.7691], ["O", 0.4303, 0.3442, 0.9161], ["Al", 0.3605, 0.6131, 0.7096], ["Al", 0.2489, 0.561, 0.7562], ["Al", 0.6735, 0.5271, 0.8036], ["O", 0.9841, 0.3259, 0.6781], ["O", 0.3184, 0.248, 0.7012], ["O", 0.6915, 0.5316, 0.919], ["O", 0.4347, 0.4693, 0.963], ["O", 0.8863, 0.5023, 0.7299], ["O", 0.7729, 0.1145, 0.9604], ["N", 0.2872, 0.7637, 0.9208], ["N", 0.6681, 0.028, 0.8526], ["Al", 0.967, 0.1281, 0.8041], ["O", 0.2093, 0.8235, 0.9631], ["O", 0.7529, 0.3568, 0.8792], ["Si", 0.3502, 0.6394, 0.8091], ["Si", 0.3334, 0.5443, 0.6424], ["Si", 0.6496, 0.3885, 0.8579], ["O", 0.9681, 0.1163, 0.8458], ["O", 0.5549, 0.2256, 0.8507], ["O", 0.7828, 0.465, 0.6759]]}, "definitions": "The barrier for holes is the channel's valence edge less the insulator's, and that for electrons is the insulator's conduction edge less the channel's. By our own rule, the glass's valence edge passes over one filled level for every 20 anions, which in oxides usually puts it 0.2 to 0.7 eV under the highest, and with nitrogen can put it further. Its conduction edge passes over up to as many empty levels that are spread over fewer than ten atoms.", "run_times": ["r²SCAN and HSE06 on the channel's crystal (4 atoms): 11 s on 16 vCPUs (Intel Xeon).", "melt, quench and vibrations of the glass with PET-MAD, 6 runs (123 atoms): 2,632 to 2,763 s each on 4 vCPUs (AMD EPYC).", "r²SCAN relaxation of the glass in the DFT code, 6 runs (123 atoms): 181 to 323 s each on 16 vCPUs (AMD EPYC, Intel Xeon).", "levels of the glass in the DFT code, once with HSE06 and twice with dielectric-dependent PBE0, 6 runs (123 atoms): 155 to 327 s each on 16 vCPUs (AMD EPYC).", "melt and quench of the insulator on the channel with PET-MAD, 10 runs (305 atoms): 1,427 to 2,231 s each on 16 vCPUs (AMD EPYC).", "r²SCAN relaxation of the stack in the DFT code, 10 runs (395 atoms): 402 to 655 s each on 16 vCPUs (AMD EPYC, Intel Xeon)."]}